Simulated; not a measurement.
{"formula": "TlPuSiS4", "space_group": "P-1", "property": "orbital make-up of the electronic states", "method": {"name": "r²SCAN+rVV10, with Löwdin's projections of the states", "program": "our DFT code", "known_error": "In our tests on 61 crystals, our DFT code and VASP agreed within 0.05 eV on a centre and 1 point on a share nine times in ten, but another choice of orbitals often changes a share by 10 to 60% of itself, and typically moves a centre by 0.1 eV, or by 0.3 for an early metal's d and 0.7 for a metal's p."}, "notes": ["Our DFT code projects the states on free atoms' orbitals, made orthogonal by Löwdin's method, and our own script averages over energy, so counts and shares are approximate.", "A shell's centre is the mean energy of the middle 80% of its filled states, over all its element's atoms, and its marks are the means around their 10% and 90% points. Its count includes its share of the bonds, so a formally empty shell has one too.", "Energies are from the valence-band top, and states are counted down to −12 eV, or −17 for Tl 6s, Tl 6p, Pu 6d, Si 3p and S 3p. A shell may have gaps between its marks, so its centre is a mean and needn't be a level. Weight in a distant band can pull a mark far out, and the centre too.", "In reality the 5f states of Pu are much changed by spin–orbit coupling and by correlation, which are left out, so their figures are only a rough guide.", "The shares of the highest filled and the lowest empty state are means over any states that are degenerate with them. Those within 0.3 eV can differ, since a flatter band nearby can outweigh that state.", "The rest of the states lies in shells that aren't named, such as most elements' outer s, or in no orbital, as between the atoms. Most metals' empty p shells aren't projected on, so their neighbours' counts and shares take in part of that weight.", "The d shell of Pu is wide enough to take in part of the neighbours' states, so its weight in the filled states can be too high.", "These states are calculated without spin–orbit coupling, which would split Tl 6p.", "The remaining notes are on the crystal's structure and ground state.", "A partly filled 5f shell has several states in r²SCAN, and a calculation can end in one that is up to 0.1 eV per atom above the lowest, with another gap and another ranking of the magnetic orders. An order of the 5f electrons can distort a crystal far more here than it really does: in our tests it strained a cubic one by 3.5%.", "r²SCAN puts the filled 5f levels of plutonium too high and the empty ones too low, so the real gap may be much wider than r²SCAN's.", "With spin–orbit coupling a gap in r²SCAN+rVV10 is usually too narrow, so it needn't be nearer the real one than the gap without.", "r²SCAN+rVV10 can choose the wrong magnetic order, or give one to a crystal that really has none."], "caution": "The crystal's structure or ground state is in some doubt; see the notes after the results.", "values": {"filled_shells": {"Tl 6s": {"electrons_per_atom": 1.9, "centre_eV": -4.54, "lower_mark_eV": -6.2, "upper_mark_eV": -1.7}, "Tl 6p": {"electrons_per_atom": 0.8, "centre_eV": null, "lower_mark_eV": null, "upper_mark_eV": -1.9}, "Pu 6d": {"electrons_per_atom": 1.9, "centre_eV": null, "lower_mark_eV": null, "upper_mark_eV": -1.8}, "Pu 5f": {"electrons_per_atom": 5.3, "centre_eV": -0.66, "lower_mark_eV": -2.0, "upper_mark_eV": -0.1}, "Si 3p": {"electrons_per_atom": 2.2, "centre_eV": null, "lower_mark_eV": null, "upper_mark_eV": -3.7}, "S 3p": {"electrons_per_atom": 4.6, "centre_eV": -2.97, "lower_mark_eV": -5.7, "upper_mark_eV": -1.5}}, "shares_within_0.3_eV_of_the_valence_band_top_percent": {"Pu 5f": 91, "S 3p": 6, "Pu 6d": 1, "the rest": 1}, "shares_within_0.3_eV_of_the_conduction_band_bottom_percent": {"Pu 5f": 89, "S 3p": 6, "Pu 6d": 2, "Tl 6p": 1, "the rest": 2}, "shares_of_the_highest_filled_state_percent": {"Pu 5f": 86, "S 3p": 11, "Pu 6d": 1, "the rest": 1}, "shares_of_the_lowest_empty_state_percent": {"Pu 5f": 93, "S 3p": 2, "Pu 6d": 2, "Tl 6p": 1, "the rest": 1}, "other_spins_edge_below_the_valence_band_top_eV": 1.05, "other_spins_edge_above_the_conduction_band_bottom_eV": 1.07, "top_and_bottom_have_opposite_spins": false}, "structure": {"cell": {"a": 6.473, "b": 6.574, "c": 8.565, "alpha": 89.39, "beta": 71.95, "gamma": 84.98}, "sites": [["Tl", "2i", 0.2355, 0.2483, 0.0652], ["Pu", "2i", 0.2647, 0.2872, 0.5524], ["Si", "2i", 0.2853, 0.7506, 0.3153], ["S", "2i", 0.0857, 0.7696, 0.1629], ["S", "2i", 0.0954, 0.7287, 0.5673], ["S", "2i", 0.4854, 0.5108, 0.7345], ["S", "2i", 0.4871, 0.9942, 0.2898]], "relaxed_in": "r²SCAN+rVV10", "starting_structure": "a calculated one from the Alexandria database"}, "ground_state": {"method": "r²SCAN+rVV10", "program": "our DFT code", "energy_above_hull_meV_per_atom": 0, "magnetic_order": "ferromagnetic", "kind_of_order_is_decided_in_this_method": false}, "notes_on_the_results": {"notes": ["Part of Tl 6p lies far down, among the s bands, which pull its lower mark down to −13.5 eV, and can pull its centre too, which comes out at −4.82 eV, so neither is given as a value.", "Part of Pu 6d lies far down, among the s bands, which pull its lower mark down to −13.4 eV, and can pull its centre too, which comes out at −5.32 eV, so neither is given as a value.", "Part of Si 3p lies far down, among the s bands, which pull its lower mark down to −13.1 eV, and can pull its centre too, which comes out at −7.40 eV, so neither is given as a value.", "The remaining notes are on the crystal's structure and ground state.", "The crystal's relaxation began in space group P2_1/m with 14 atoms in the primitive cell, and didn't keep that symmetry.", "The ground state's moments on plutonium are the spins alone, without the orbital moments that spin–orbit coupling brings. The real moments on plutonium, and their order, may be quite different, or they may vanish.", "The magnetic order is undecided, since an order that lay near or below parallel spins in rougher runs has no final run on this structure."]}, "run_times": {"this_property": ["Our DFT code, r²SCAN+rVV10 single point with density of states (28 atoms, 45 k-points, 324-point k-mesh for the density of states, spin-polarised): 12 min on 16 vCPUs (AMD EPYC)."]}}